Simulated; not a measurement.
{"formula": "Ba3Cr2NpO9", "space_group": "P-3m1", "property": "band gap", "method": {"name": "HSE06, without phonons or spin–orbit coupling", "program": "dft", "known_error": "We have no test on such magnets, and in our tests on four magnetic dioxides of actinides HSE06 missed the measured gap by 0.3 eV on average."}, "notes": ["Whether the gap is direct is judged in the zone of the magnetic cell, which is twice as large as the crystal's primitive cell and folds its bands.", "Excitations within a partly filled d shell can absorb light far below this gap.", "Spin–orbit coupling, which is left out, splits a partly filled f shell, and may change this gap markedly.", "The remaining notes are on the crystal's structure and ground state.", "A partly filled 5f shell has several states in r²SCAN, and a calculation can end in one that is up to 0.1 eV per atom above the lowest, with another gap and another ranking of the magnetic orders.", "The ground state's moments on neptunium are the spins alone, without the orbital moments that spin–orbit coupling brings. The real moments on neptunium, and their order, may be quite different, or they may vanish.", "r²SCAN puts the filled 5f levels of neptunium too high and the empty ones too low, so the real gap may be much wider than r²SCAN's, as it was by 1.5 to 2 eV in our tests of three dioxides.", "r²SCAN+U can choose the wrong magnetic order, or give one to a crystal that really has none."], "structure": {"cell": {"a": 5.751, "c": 7.118}, "sites": [["Ba", "1a", 0, 0, 0], ["Ba", "2d", "1/3", "2/3", 0.3096], ["Cr", "2d", "1/3", "2/3", 0.8477], ["Np", "1b", 0, 0, 0.5], ["O", "3e", 0.5, 0, 0], ["O", "6i", 0.1683, 0.8317, 0.6697]], "relaxed_in": "r²SCAN+U (U = 1 eV on Cr)", "starting_structure": "a calculated one from the Alexandria database"}, "values": {"band_gap_eV": 2.73, "gap_type": "direct", "least_direct_gap_eV": 2.73, "band_gap_with_spin_orbit_eV": null, "sizes_of_the_largest_moments_within_atomic_spheres_μB": {"Cr": 2.43, "Np": 1.0}}, "ground_state": {"method": "r²SCAN+U", "program": "dft", "energy_above_hull_meV_per_atom": 0, "band_gap_eV": 1.57, "band_gap_with_spin_orbit_eV": 1.32, "magnetic_order": "antiferromagnetic"}, "notes_on_the_results": {"notes": ["HSE06 with spin–orbit coupling isn't set up here for magnets. The change that the coupling makes in r²SCAN+U would leave a gap of 2.48 eV, but what it does to this partly filled shell there needn't hold in HSE06."]}, "run_times": {"this_property": ["HSE06 single point with band energies (30 atoms, 36 k-points, bands at 3 k-points, spin-polarised): 4.9 min on 16 vCPUs (AMD EPYC).", "HSE06 single point with band energies (30 atoms, 36 k-points, bands at 3 k-points, spin-polarised): 6.5 min on 32 vCPUs (Intel Xeon).", "PBEsol+U single point, 2 runs (30 atoms, 9 k-points, spin-polarised): 17 to 21 s each on 4 vCPUs (Intel Xeon).", "PBEsol+U search for the lowest filling of the orbitals (30 atoms, 9 k-points, spin-polarised, light settings): 56 s on 4 vCPUs (Intel Xeon).", "Together these used 4.9 vCPU-hours."]}}